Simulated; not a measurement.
{"formula": "Na2TiWO6", "space_group": "P4mm", "property": "orbital make-up of the electronic states", "method": {"name": "r²SCAN, with Löwdin's projections of the states", "program": "our DFT code", "known_error": "In our tests on 61 crystals, our DFT code and VASP agreed within 0.05 eV on a centre and 1 point on a share nine times in ten, but another choice of orbitals often changes a share by 10 to 60% of itself, and typically moves a centre by 0.1 eV, or by 0.3 for an early metal's d and 0.7 for a metal's p."}, "notes": ["Our DFT code projects the states on free atoms' orbitals, made orthogonal by Löwdin's method, and our own script averages over energy, so counts and shares are approximate.", "A shell's centre is the mean energy of the middle 80% of its filled states, over all its element's atoms, and its marks are the means around their 10% and 90% points. Its count includes its share of the bonds, so a formally empty shell has one too.", "What a shell has below the lowest energy that is counted, as in the 2s bands of N, O and F, is left out, so its count can be short.", "Energies are from the valence-band top, and states are counted down to −12 eV. A shell may have gaps between its marks, so its centre is a mean and needn't be a level. Weight in a distant band can pull a mark far out, and the centre too.", "The shares of the highest filled and the lowest empty state are means over any states that are degenerate with them. Those within 0.3 eV can differ, since a flatter band nearby can outweigh that state.", "The rest of the states lies in shells that aren't named, such as most elements' outer s, or in no orbital, as between the atoms. Most metals' empty p shells aren't projected on, so their neighbours' counts and shares take in part of that weight.", "These states are calculated without spin–orbit coupling, which would split W 5d.", "The remaining notes are on the crystal's structure and ground state.", "The gap in r²SCAN is typically 20 to 30% too narrow, by our tests."], "values": {"filled_shells": {"Ti 3d": {"electrons_per_atom": 2.0, "centre_eV": -3.17, "lower_mark_eV": -5.3, "upper_mark_eV": -1.4}, "W 5d": {"electrons_per_atom": 3.1, "centre_eV": -4.88, "lower_mark_eV": -6.0, "upper_mark_eV": -3.1}, "O 2p": {"electrons_per_atom": 4.9, "centre_eV": -2.67, "lower_mark_eV": -5.3, "upper_mark_eV": -0.7}}, "shares_within_0.3_eV_of_the_valence_band_top_percent": {"O 2p": 99, "the rest": 1}, "shares_within_0.3_eV_of_the_conduction_band_bottom_percent": {"Ti 3d": 52, "W 5d": 40, "O 2p": 7, "the rest": 1}, "shares_of_the_highest_filled_state_percent": {"O 2p": 100}, "shares_of_the_lowest_empty_state_percent": {"Ti 3d": 53, "W 5d": 42, "O 2p": 3, "the rest": 1}}, "structure": {"cell": {"a": 5.42, "c": 3.96}, "sites": [["Na", "2c", 0.5, 0, 0], ["Ti", "1a", 0, 0, 0.5217], ["W", "1b", 0.5, 0.5, 0.5221], ["O", "1a", 0, 0, 0.0795], ["O", "1b", 0.5, 0.5, 0.066], ["O", "4d", 0.2555, 0.2555, 0.5758]], "relaxed_in": "r²SCAN", "starting_structure": "a calculated one from the Alexandria database"}, "ground_state": {"method": "r²SCAN", "program": "our DFT code", "energy_above_hull_meV_per_atom": 38, "magnetic_order": "none"}, "run_times": {"this_property": ["Our DFT code, r²SCAN single point with density of states (10 atoms, 175 k-points, 1,400-point k-mesh for the density of states): 14 s on 16 vCPUs (Intel Xeon)."]}}